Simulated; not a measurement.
{"formula": "Ca4MgAl2", "space_group": "R-3m", "property": "electric field gradients and quadrupole couplings", "method": {"name": "r²SCAN", "program": "dft", "known_error": "In our tests on 74 crystals, 83 quadrupole couplings of various elements lay typically 10% from the measured ones, and within 25% four times in five, though small ones can be far off."}, "notes": ["The gradients are for atoms at rest. Vzz is the tensor's principal value of largest size. A coupling is the size of eQVzz/h, for the isotope's tabulated quadrupole moment Q (Stone, IAEA, INDC(NDS)-0833, 2021). A site's number counts its element's sites in the structure's order."], "caution": "Some of these results are doubtful; see the notes after them.", "values": {"sites": {"Ca1": {"Vzz_1e21_V_per_m2": -1.54, "asymmetry": 0.0, "isotope": "43Ca", "quadrupole_coupling_size_MHz": 1.52, "highest_NQR_line_MHz": 0.326}, "Ca2": {"Vzz_1e21_V_per_m2": 0.98, "asymmetry": 0.0, "isotope": "43Ca", "quadrupole_coupling_size_MHz": 0.966, "highest_NQR_line_MHz": 0.207}, "Mg": {"Vzz_1e21_V_per_m2": -0.1, "asymmetry": 0.0, "isotope": "25Mg", "quadrupole_coupling_size_MHz": 0.47, "highest_NQR_line_MHz": 0.141}, "Al": {"Vzz_1e21_V_per_m2": -0.29, "asymmetry": 0.0, "Vzz_axis": "along c (towards a neighbouring Ca)", "isotope": "27Al", "quadrupole_coupling_size_MHz": 1.01, "highest_NQR_line_MHz": 0.304}}}, "structure": {"cell": {"a": 5.33, "c": 25.974}, "sites": [["Ca", "6c", 0, 0, 0.1289], ["Ca", "6c", 0, 0, 0.3812], ["Mg", "3a", 0, 0, 0], ["Al", "6c", 0, 0, 0.2564]], "relaxed_in": "r²SCAN", "starting_structure": "a calculated one from the Alexandria database"}, "ground_state": {"method": "r²SCAN", "program": "dft", "energy_above_hull_meV_per_atom": 66, "magnetic_order": "none"}, "notes_on_the_results": {"notes": ["By Löwdin's projections, Al's p orbital along the axis of Vzz holds 1.06 electrons, and the two across it 1.02 each on average. These counts move charge from anions to cations, so they compare only between sites with like neighbours, and to about 0.03 electron. In our tests an imbalance of under 0.2 electron followed the gradient poorly.", "At Ca1, Ca2 and Mg, a coarser mesh of k-points may change the gradient by up to a quarter, or by 0.04 × 10²¹ V/m² where it is small."]}, "run_times": {"this_property": ["r²SCAN single point with electric field gradients (7 atoms, 2,048 k-points): 9 s on 16 vCPUs (AMD EPYC).", "r²SCAN single point with electric field gradients (7 atoms, 864 k-points): 16 s on 4 vCPUs (AMD EPYC).", "r²SCAN single point (7 atoms, 500 k-points): 11 s on 4 vCPUs (AMD EPYC).", "Together these used 4.2 vCPU-minutes."]}}